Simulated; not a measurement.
{"material": "amorphous SiO₂/largely crystalline HfO₂ with an oxide layer of 75% Dy and 25% Lu", "family": "dipole layers between amorphous silica and largely crystalline hafnia", "design": {"dopant": "Dy", "codopant": "Lu", "share": 25}, "added_cations_1e14_per_cm2": {"Dy": 5.44, "Lu": 1.81}, "method": "Learned potentials made this structure. NEP89 quenched the two films, and PET-MAD relaxed them, and then, with every mass set to 25 u, melted the middle of the stack at 5000 K, held it at 3200 K for 4.5 ps, cooled it to 1400 K in 9 ps and then to 100 K, and relaxed it. r²SCAN in our DFT code at 500 eV (PAW, Γ point, dipole correction) then relaxed it for up to 12 steps, towards 0.12 eV/Å. Atoms tagged 0 stayed where the potentials put them, and those tagged 2 moved as one body. The undoped stacks' and crystalline oxides' values were calculated beforehand in our DFT code, with the same PAW files. A threshold shift is the vacuum step of a blank, which is the same stack with a layer of HfO₂, less this stack's. The learned potential is poor for open 4f shells, so it melted Y in place of Dy, and only the DFT relaxation tells the two apart. There Dy is trivalent, with its 4f electrons held in the core, so their levels are left out of the gap.", "check_against_measurements": "This method missed its check: for six elements, differences between mean shifts were 0.32 V off, where 0.25 was allowed and predicting no change gives 0.44. That supports a large change's direction, and not its size. The other quantities are unchecked. Measured with Dy alone, in other stacks: about −0.25 V from a 1 nm cap, of which an unknown share reached the interface (Van Elshocht et al., Journal of Vacuum Science and Technology B 27, 209, 2009). No measured shift was compared for Lu.", "limits": "There is no silicon channel, gate metal or fixed charge, and the layer was put at the interface by hand. The potentials have no explicit long-range electrostatics. PET-MAD's energies favour large dipoles more than r²SCAN's do, so it probably exaggerates differences between layers. The slab's free faces can set its gap. The melt's height is fixed by an assumed volume for each oxide, which the added thickness mostly repeats.", "note": "This is one small glass. Its step scatters from glass to glass by 0.6 to 1.2 V, depending on the layer, so only the mean of many is a prediction. A state's shares are as our DFT code divides it among the atoms, and another division would give other shares.", "caution": "Some of these results are doubtful; see the notes after them.", "zero_of_the_shifts": "The blank only adds HfO₂ to HfO₂, which should shift nothing, yet its vacuum step lies 0.26 ± 0.05 V from that of the stack with no layer, for an unknown cause. So the zero of these shifts is unsure by about that much, and those from the blank were mostly more negative than the measured ones.", "threshold_shift_of_all_cells_V": {"mean": -0.38, "standard_error": 0.07, "cells": 128, "mean_from_the_stack_with_no_layer": -0.116}, "r2SCAN": {"vacuum_step_hafnia_less_silica_eV": -0.503, "slab_gap_eV": 4.268, "highest_filled_state_shares": {"O": 0.95, "Si": 0.0, "Hf": 0.05, "Dy": 0.0, "Lu": 0.0}, "lowest_empty_state_shares": {"O": 0.54, "Si": 0.02, "Hf": 0.32, "Dy": 0.08, "Lu": 0.03}, "threshold_shift_V": -1.142, "largest_force_left_eV_per_angstrom": 0.568, "dopants": {"Dy": {"effective_coordination_number": 5.55, "oxygen_bond_angstrom": 2.284, "share_of_its_oxygens_on_Si": 0.35, "share_of_its_oxygens_on_Hf": 0.61}, "Lu": {"effective_coordination_number": 4.95, "oxygen_bond_angstrom": 2.187, "share_of_its_oxygens_on_Si": 0.6, "share_of_its_oxygens_on_Hf": 0.5}}, "Si_O_Si_bridges": 43, "oxygens_on_one_Si": 10, "O_O_bonds": 0}, "structure_from_the_learned_potentials": {"cell_angstrom": [10.5, 10.5, 29.0], "elements": "O O O O O O Si Si Si O O O Si O Si Si Si Si O O O O O Si O O O Si O O Si O O O Si O O O Si O O Si O O O O O Si Si O Si O O O O O Si O O Si O Si O Si Si Si O O Si O O O O Hf Hf O Hf Hf O O Hf O O O Hf O O O O O O O Hf O Hf O O O O O Hf Hf O O O Hf Hf Hf O Hf O Hf O O O Hf O Hf O O O O O Hf O O O O O Hf O O Hf O Hf O O O Hf O O Hf Hf O O O O Dy O Dy O O O Dy O O Dy Lu O Lu Dy O O Dy", "tags": "11001100000011010001100001110101101101101100000100001011100001010101011112222112122221212122212121222122211211112112121221211112221211111111221211111111111111111111", "positions_angstrom": [[9.732, 6.651, 12.796], [3.107, 5.165, 10.505], [2.245, 6.961, 5.991], [9.739, 0.756, 5.204], [2.606, 0.248, 10.68], [6.892, 10.226, 12.639], [4.377, 3.445, 6.772], [8.325, 4.834, 6.553], [2.793, 5.748, 6.92], [3.972, 4.904, 6.14], [1.731, 2.239, 8.843], [9.006, 8.667, 5.532], [3.924, 0.119, 11.646], [3.949, 9.239, 12.551], [6.05, 4.673, 8.781], [7.789, 9.615, 11.477], [5.438, 9.182, 6.609], [8.047, 7.608, 6.329], [8.058, 1.578, 6.975], [2.406, 4.023, 12.821], [3.756, 7.584, 10.727], [2.16, 9.079, 7.742], [0.265, 2.458, 6.781], [9.608, 6.411, 8.564], [4.755, 3.789, 8.333], [6.815, 3.903, 10.016], [3.734, 6.803, 13.467], [0.351, 10.424, 11.296], [3.973, 8.956, 5.934], [7.39, 5.559, 12.003], [6.451, 1.424, 6.853], [7.42, 10.051, 9.939], [5.892, 2.048, 14.711], [10.213, 9.863, 7.412], [8.627, 6.578, 11.608], [0.53, 1.534, 10.971], [1.187, 9.284, 5.334], [5.501, 6.031, 9.475], [7.167, 2.996, 14.242], [9.506, 5.06, 7.666], [9.293, 6.156, 10.148], [3.46, 4.035, 11.622], [5.422, 9.258, 8.252], [1.712, 4.614, 7.391], [3.032, 2.526, 6.659], [6.487, 8.022, 6.202], [5.645, 2.652, 6.141], [3.914, 6.335, 9.722], [9.346, 2.083, 6.115], [3.34, 6.514, 8.232], [2.411, 8.58, 6.206], [6.914, 4.845, 7.4], [3.223, 2.633, 10.86], [8.411, 7.38, 7.938], [0.502, 9.519, 9.903], [7.841, 7.99, 11.502], [2.011, 1.742, 10.309], [0.404, 7.352, 8.335], [8.251, 6.157, 5.616], [1.647, 2.975, 7.414], [6.047, 0.08, 6.049], [3.222, 7.802, 12.262], [5.942, 1.275, 8.386], [6.634, 4.164, 11.619], [10.173, 9.781, 5.791], [5.98, 10.411, 9.275], [8.738, 3.546, 5.631], [5.082, 0.177, 10.567], [0.667, 8.96, 8.356], [7.274, 3.047, 12.599], [1.637, 7.684, 12.435], [1.046, 10.298, 12.808], [3.858, 6.61, 19.204], [2.061, 4.431, 22.263], [9.058, 4.425, 22.269], [0.309, 0.29, 21.972], [0.314, 7.014, 23.364], [7.413, 3.252, 19.275], [5.592, 9.292, 20.053], [7.312, 5.54, 21.984], [5.808, 0.009, 18.293], [7.312, 0.291, 21.978], [5.564, 5.871, 23.796], [0.294, 3.011, 21.78], [3.81, 1.762, 23.364], [9.069, 9.495, 20.17], [2.059, 0.622, 23.781], [2.763, 9.987, 15.441], [5.558, 3.059, 23.749], [8.855, 7.121, 16.052], [2.069, 8.314, 23.728], [3.828, 8.264, 21.776], [0.306, 1.763, 23.363], [3.495, 4.571, 15.37], [3.819, 7.016, 23.364], [3.446, 2.058, 16.09], [9.065, 8.312, 23.741], [3.773, 4.083, 17.851], [2.065, 5.875, 23.787], [2.053, 3.061, 23.73], [5.565, 9.676, 22.26], [7.797, 7.919, 19.66], [9.061, 0.616, 23.789], [3.814, 0.291, 21.97], [5.569, 8.313, 23.739], [3.772, 8.442, 19.697], [7.66, 8.721, 16.061], [5.564, 4.426, 22.272], [2.081, 9.49, 20.069], [0.276, 8.955, 19.23], [2.077, 4.184, 20.239], [4.958, 3.378, 16.04], [5.556, 0.616, 23.787], [6.971, 1.378, 19.05], [5.45, 4.041, 20.006], [7.308, 1.762, 23.371], [1.764, 2.457, 18.453], [9.06, 9.676, 22.262], [9.351, 10.009, 11.814], [9.067, 5.869, 23.793], [3.818, 3.012, 21.783], [8.477, 2.534, 14.994], [3.816, 5.538, 21.979], [0.073, 6.543, 16.898], [1.468, 7.779, 17.825], [0.658, 4.867, 18.012], [4.192, 1.264, 18.835], [9.052, 3.06, 23.747], [7.306, 3.009, 21.786], [2.063, 9.68, 22.256], [9.253, 2.636, 18.336], [0.311, 5.537, 21.978], [3.632, 3.038, 19.618], [0.293, 10.378, 17.893], [0.228, 3.582, 19.462], [8.976, 4.328, 20.171], [0.736, 4.978, 15.583], [9.101, 9.851, 15.312], [1.948, 3.727, 16.629], [0.938, 2.057, 15.851], [0.308, 8.262, 21.778], [7.317, 7.016, 23.371], [5.275, 5.58, 18.3], [7.318, 8.261, 21.781], [6.276, 10.434, 16.316], [6.435, 4.41, 14.758], [6.877, 6.26, 19.168], [2.428, 0.556, 17.514], [3.972, 9.308, 17.866], [10.364, 8.634, 13.793], [9.554, 7.355, 18.749], [6.321, 8.26, 14.655], [4.027, 1.1, 12.931], [9.473, 1.365, 16.52], [6.378, 3.843, 17.554], [1.094, 7.475, 15.227], [1.448, 5.755, 13.679], [5.518, 6.298, 14.51], [4.984, 6.589, 16.539], [5.57, 10.431, 14.205], [2.218, 1.177, 14.226], [5.038, 4.277, 12.013], [7.248, 8.922, 18.054], [3.046, 7.989, 16.274]]}, "structure_after_r2SCAN": {"cell_angstrom": [10.5, 10.5, 29.0], "elements": "O O O O O O Si Si Si O O O Si O Si Si Si Si O O O O O Si O O O Si O O Si O O O Si O O O Si O O Si O O O O O Si Si O Si O O O O O Si O O Si O Si O Si Si Si O O Si O O O O Hf Hf O Hf Hf O O Hf O O O Hf O O O O O O O Hf O Hf O O O O O Hf Hf O O O Hf Hf Hf O Hf O Hf O O O Hf O Hf O O O O O Hf O O O O O Hf O O Hf O Hf O O O Hf O O Hf Hf O O O O Dy O Dy O O O Dy O O Dy Lu O Lu Dy O O Dy", "tags": "11001100000011010001100001110101101101101100000100001011100001010101011112222112122221212122212121222122211211112112121221211112221211111111221211111111111111111111", "positions_angstrom": [[9.907, 6.24, 12.756], [3.187, 5.134, 10.508], [2.245, 6.961, 5.991], [9.739, 0.756, 5.204], [2.762, 0.179, 10.443], [6.86, 10.085, 12.579], [4.377, 3.445, 6.772], [8.325, 4.834, 6.553], [2.793, 5.748, 6.92], [3.972, 4.904, 6.14], [1.731, 2.239, 8.843], [9.006, 8.667, 5.532], [3.997, 0.069, 11.497], [3.904, 9.226, 12.43], [6.05, 4.673, 8.781], [7.895, 9.678, 11.457], [5.438, 9.182, 6.609], [8.047, 7.608, 6.329], [8.058, 1.578, 6.975], [2.524, 3.695, 12.615], [3.8, 7.6, 10.632], [2.16, 9.079, 7.742], [0.265, 2.458, 6.781], [9.608, 6.411, 8.564], [4.755, 3.789, 8.333], [6.915, 3.945, 9.948], [3.862, 6.793, 13.32], [0.298, 10.513, 11.234], [3.973, 8.956, 5.934], [7.378, 5.687, 11.966], [6.451, 1.424, 6.853], [7.436, 9.807, 9.881], [5.962, 2.02, 14.423], [10.213, 9.863, 7.412], [8.81, 6.503, 11.635], [0.85, 1.573, 11.103], [1.187, 9.284, 5.334], [5.529, 6.038, 9.458], [7.282, 2.911, 14.019], [9.506, 5.06, 7.666], [9.292, 6.118, 10.121], [3.618, 3.895, 11.486], [5.422, 9.258, 8.252], [1.712, 4.614, 7.391], [3.032, 2.526, 6.659], [6.487, 8.022, 6.202], [5.645, 2.652, 6.141], [3.943, 6.319, 9.698], [9.346, 2.083, 6.115], [3.34, 6.514, 8.232], [2.411, 8.58, 6.206], [6.914, 4.845, 7.4], [3.532, 2.575, 10.577], [8.411, 7.38, 7.938], [0.484, 9.566, 9.877], [8.479, 8.111, 11.769], [2.221, 1.705, 10.235], [0.404, 7.352, 8.335], [8.251, 6.157, 5.616], [1.647, 2.975, 7.414], [6.047, 0.08, 6.049], [3.232, 7.766, 12.153], [5.942, 1.275, 8.386], [6.749, 4.197, 11.539], [10.173, 9.781, 5.791], [6.054, 10.373, 9.242], [8.738, 3.546, 5.631], [5.234, 0.17, 10.548], [0.667, 8.96, 8.356], [7.468, 3.043, 12.382], [1.672, 7.489, 12.288], [0.951, 10.073, 12.657], [4.073, 6.497, 18.71], [2.221, 4.288, 21.822], [9.218, 4.281, 21.828], [0.47, 0.146, 21.531], [0.475, 6.871, 22.924], [7.578, 3.102, 18.878], [5.757, 9.13, 19.642], [7.473, 5.396, 21.544], [5.979, -0.076, 17.968], [7.473, 0.147, 21.537], [5.724, 5.727, 23.355], [0.454, 2.868, 21.34], [3.971, 1.618, 22.923], [9.232, 9.335, 19.728], [2.22, 0.478, 23.34], [3.077, 9.852, 15.055], [5.718, 2.916, 23.308], [9.152, 7.217, 15.513], [2.23, 8.171, 23.287], [3.989, 8.12, 21.335], [0.466, 1.619, 22.922], [3.268, 4.531, 15.028], [3.98, 6.873, 22.923], [3.541, 1.982, 15.692], [9.225, 8.168, 23.3], [3.889, 3.966, 17.452], [2.226, 5.731, 23.346], [2.213, 2.918, 23.29], [5.725, 9.533, 21.819], [7.941, 7.782, 19.25], [9.221, 0.473, 23.348], [3.974, 0.147, 21.529], [5.73, 8.169, 23.298], [3.926, 8.301, 19.259], [7.787, 8.707, 15.693], [5.724, 4.282, 21.831], [2.255, 9.385, 19.632], [0.46, 8.802, 18.82], [2.244, 4.052, 19.814], [4.938, 3.432, 15.636], [5.716, 0.473, 23.346], [7.139, 1.222, 18.81], [5.599, 3.934, 19.596], [7.469, 1.619, 22.93], [1.903, 2.28, 18.095], [9.22, 9.532, 21.821], [9.234, 10.592, 11.534], [9.228, 5.726, 23.352], [3.979, 2.868, 21.342], [8.593, 2.464, 14.753], [3.977, 5.395, 21.538], [0.229, 6.409, 16.585], [1.691, 7.614, 17.494], [0.802, 4.739, 17.706], [4.344, 1.123, 18.424], [9.212, 2.916, 23.306], [7.467, 2.866, 21.345], [2.223, 9.537, 21.815], [9.398, 2.462, 17.989], [0.471, 5.394, 21.538], [3.779, 2.907, 19.196], [0.467, 10.2, 17.468], [0.381, 3.403, 19.118], [9.133, 4.202, 19.75], [0.603, 4.768, 15.281], [9.222, 9.814, 14.938], [1.954, 3.578, 16.302], [1.021, 1.878, 15.525], [0.469, 8.118, 21.338], [7.477, 6.873, 22.93], [5.494, 5.403, 17.91], [7.479, 8.117, 21.34], [6.534, 10.465, 16.028], [6.555, 4.344, 14.46], [7.138, 6.083, 18.684], [2.611, 0.396, 17.108], [4.197, 9.163, 17.437], [10.45, 8.29, 13.697], [9.701, 7.221, 18.304], [6.292, 8.241, 14.475], [4.057, 1.102, 12.727], [9.571, 1.202, 16.183], [6.468, 3.625, 17.154], [1.352, 7.252, 14.999], [1.67, 5.485, 13.537], [5.816, 6.266, 13.993], [5.215, 6.194, 16.055], [5.458, 10.401, 14.124], [2.209, 1.051, 13.882], [5.159, 4.285, 11.948], [7.386, 8.785, 17.654], [3.328, 7.758, 15.894]]}, "notes_on_the_results": {"known_limit": "Where our DFT code holds a lanthanide's 4f shell in the core, it uses pslibrary's PAW files with an added f projector. That projector was set by agreement with VASP, so a repeat in VASP isn't wholly independent. "}, "run_times": ["melt and quench of 2 cells with the learned potential PET-MAD, 64 runs (164 atoms): 1,991 to 6,834 s each on 4 vCPUs (AMD EPYC, Intel Xeon).", "r²SCAN relaxation in our DFT code, 128 runs (164 atoms): 151 to 884 s each on 16 vCPUs (AMD EPYC, Intel Xeon).", "HSE06 single point in our DFT code, 4 runs (164 atoms): 485 to 964 s each on 16 vCPUs (AMD EPYC, Intel Xeon)."]}